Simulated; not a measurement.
{"formula": "RbMnBr3", "space_group": "P6_3cm", "property": "spontaneous polarisation and its reversal", "method": {"name": "r²SCAN+U+rVV10 (U = 1.7 eV on Mn), by the Berry phase along a path from a relaxed non-polar structure, at 0 K", "program": "The DFT code, with our own scripts for that structure, the path, the branch and the barrier", "known_error": "In our tests on 22 ferroelectric phases, the polarisation at 0 K was typically 28% from the one measured at finite temperature and usually too high, by half or more in all five with barriers under 5 meV per atom. At worst it was 6.6 times the measured one in SrBi₂Ta₂O₉ and 3.5 times in Sn₂P₂S₆, or 1.9 and 2.3 times other published values, which we took up only after seeing those misses. No measurement tests the barrier or the field."}, "notes": ["The polarisation is the change from the reference, a non-polar structure halfway to the reversed crystal, on the one branch that the Berry phase follows over 7 points of a path from there to the crystal, which are interpolated and not relaxed. It is the charge that this route carries, and one that moves other atoms, or turns whole molecules, can give another size or the opposite sign.", "The reference was relaxed with its symmetry held, and is given with its own axes, origin and order of sites.", "The shifts of the crystal's sites run from the reference to the crystal, and are measured from the mean of the Br atoms.", "Of six far references that were found, DFT was given only the one that a learned potential, PET-OMat, chose after relaxing each itself. No value here is the potential's.", "References were sought only in the crystal's primitive cell. An antipolar order that needs a larger cell wasn't tried, and could lie far lower, even below the crystal.", "The remaining notes are on the crystal's structure and ground state.", "In our tests on five chlorides and bromides, the gap in r²SCAN with a U was up to 1.5 eV too narrow.", "r²SCAN+U+rVV10 can choose the wrong magnetic order, or give one to a crystal that really has none."], "caution": "Some of these results are doubtful; see the notes after them.", "structure": {"cell": {"a": 12.806, "c": 6.483}, "sites": [["Rb", "6c", 0.3354, 0, 0], ["Mn", "2a", 0, 0, 0.1787], ["Mn", "4b", "1/3", "2/3", 0.2949], ["Br", "6c", 0.1668, 0, 0.4264], ["Br", "12d", 0.1673, 0.499, 0.5464]], "relaxed_in": "r²SCAN+U+rVV10 (U = 1.7 eV on Mn)", "starting_structure": "a calculated one from the Open Quantum Materials Database"}, "values": {"spontaneous_polarisation_μC_per_cm2": 0.6, "switching_barrier_upper_bound_meV_per_atom": 0.1, "polar_well_depth_upper_bound_meV_per_atom": 0.1, "ideal_switching_field_upper_bound_MV_per_cm": null, "its_components_along_the_axes_μC_per_cm2": {"c": -0.6}, "quanta_between_branches_μC_per_cm2": {"c": 11.3}, "shifts_along_the_polarisation_Å": {"Rb": 0.04, "Mn1": 0.09, "Mn2": -0.04, "Br1": 0.09, "Br2": -0.05}, "reference_band_gap_eV": 4.1, "reference_energy_above_the_crystal_meV_per_atom": 0.1, "reference_structure": {"space_group": "P-3c1", "cell": {"a": 12.812, "c": 6.471}, "sites": [["Rb", "6f", 0.3311, 0, 0.25], ["Mn", "2b", 0, 0, 0], ["Mn", "4d", "1/3", "2/3", 0.0635], ["Br", "6f", 0.8329, 0, 0.25], ["Br", "12g", 0.1658, 0.5006, 0.8155]]}}, "ground_state": {"method": "r²SCAN+U+rVV10", "program": "dft", "energy_above_hull_meV_per_atom": 0, "magnetic_order": "antiferromagnetic"}, "notes_on_the_results": {"notes": ["The energy hardly changes along the path, so the calculation can't tell whether the crystal is polar at all.", "No switching field is given, since the polarisation is under 1 μC/cm².", "The path has a gap at every point that was calculated.", "Another reference, in space group P6_3/mmc, lies 1.3 meV per atom above the crystal. Its unrelaxed path's barrier is 1.3 meV per atom. It gives the same polarisation.", "The search went on to far references, which take a large shear, or a shift of over 1.2 Å for some atom or 0.56 Å as a root mean square. Their paths' values are printed only for comparison, since a real crystal may well not switch by so long a route.", "A far one, in space group P-3c1, lies 59.1 meV per atom above the crystal. Its unrelaxed path's barrier is 59.1 meV per atom, and it carries 11.9 μC/cm²."]}, "run_times": {"this_property": ["r²SCAN+U+rVV10 relaxation, 3 runs (30 atoms, 16 k-points, spin-polarised): from 35 s (4 steps) to 57 s (6 steps) on 16 vCPUs (Intel Xeon), summing to 2.2 min.", "r²SCAN+U+rVV10 single point, 3 runs (30 atoms, spin-polarised): from 17 s (45 k-points) to 37 s (54 k-points) on 16 vCPUs, summing to 72 s.", "r²SCAN+U+rVV10 single point with band energies, 8 runs (30 atoms, spin-polarised): from 28 s (54 k-points, bands at 27 k-points) to 3.2 min (54 k-points, bands at 30 k-points) on 16 vCPUs, summing to 7.5 min.", "r²SCAN+U+rVV10 single point with Berry-phase polarisation, 22 runs (30 atoms, 16 k-points, spin-polarised): 9 to 30 s each on 16 vCPUs, summing to 4.7 min.", "The learned potential PET-OMat, screening of polarisation-switching paths (30 atoms, 6 paths): 46 s on 4 vCPUs (AMD EPYC).", "Together these used 4.2 vCPU-hours."]}}